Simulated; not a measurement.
{"formula": "Sr2NiCu", "space_group": "P6_3/mmc", "property": "relaxed structure and formation energy", "method": {"name": "r²SCAN+rVV10", "program": "dft", "known_error": "On layered crystals in our tests, it missed measured formation enthalpies by 0.08 eV per atom and volumes by 1.9% on average. Its competing phases and elements may have used any of our builds. Put on one zero, their energies agreed within 0.13 meV per atom in nine of ten, but about one magnetic run in fifty ended in another state."}, "notes": ["A learned potential took the relaxation's first steps, and DFT finished it. No distortion of lower symmetry was looked for, except any that an order of spins or orbitals brings, so the crystal may be unstable against one.", "The hull is built from a list of measured and predicted phases of these elements, in the same method. Most of those were relaxed by a learned potential and then loosely by DFT, which in a few left the potential's cell as it was.", "In our tests the cohesive energies of 22 transition metals missed by 0.4 eV per atom on average, and a compound carries its elements' errors in proportion.", "The states at the Fermi level are averaged over about 0.1 eV."], "caution": "Some of these results are doubtful; see the notes after them.", "structure": {"cell": {"a": 4.168, "c": 15.6}, "sites": [["Sr", "4f", "1/3", "2/3", 0.623], ["Ni", "2c", "1/3", "2/3", 0.25], ["Cu", "2b", 0, 0, 0.25]], "relaxed_in": "r²SCAN+rVV10", "before_relaxation": {"source": "a calculated one from the Open Quantum Materials Database", "space_group": "P6_3/mmc", "cell": {"a": 4.141, "c": 15.78}, "sites": [["Sr", "4f", "1/3", "2/3", 0.6224], ["Ni", "2c", "1/3", "2/3", 0.25], ["Cu", "2b", 0, 0, 0.25]]}}, "values": {"formation_energy_eV_per_atom": -0.013, "energy_above_hull_meV_per_atom": 22, "cohesive_energy_eV_per_atom": 3.25, "band_gap_eV": 0.0, "states_at_fermi_level_per_eV_per_atom": 0.79, "unenhanced_sommerfeld_coefficient_mJ_per_K2_per_mol_of_atoms": 1.87, "density_g_per_cm3": 4.21, "volume_Å3_per_atom": 29.34, "magnetic_order": "none", "dimensions_of_bonding": 2, "is_polar": false, "nearest_neighbours_Å": {"Ni–Cu": 2.41, "Sr–Ni": 3.12}, "neighbours": {"Sr": "3 Ni at 3.12 Å and 3 Cu at 3.12 Å", "Ni": "3 Cu at 2.41 Å and 6 Sr at 3.12 Å", "Cu": "3 Ni at 2.41 Å and 6 Sr at 3.12 Å"}, "shortest_distances_of_other_pairs_Å": {"Sr–Sr": 3.96}, "lowest_mixture_of_other_formulas": [{"formula": "SrCu", "space_group": "P6_3/mmc", "share_of_atoms": 0.5, "formation_energy_eV_per_atom": -0.051, "structure_is_from": "the Materials Project"}, {"formula": "Sr2Ni3", "space_group": "P-3m1", "share_of_atoms": 0.417, "formation_energy_eV_per_atom": -0.024, "structure_is_from": "OQMD"}, {"formula": "Sr", "share_of_atoms": 0.083}], "energy_above_that_mixture_meV_per_atom": 22}, "notes_on_the_results": {"notes": ["The strongest bonds, judged by their lengths, form layers, and the shortest contact between those is Sr–Sr at 4.53 Å.", "The formation energy is relative to fcc Sr (ferromagnetic in r²SCAN+rVV10, unlike the real metal; the moments lower that metal by about 8 meV per Sr atom), ferromagnetic fcc Ni and fcc Cu.", "Another structure of this formula, one from OQMD in space group P6_3/mmc too, lies 2 meV per atom above the crystal, which counts as a tie, and has nearly the same volume.", "No lower state came from starting with parallel or opposed spins.", "The Sr–Sr contact of 4.53 Å isn't counted as a bond, but is at most 5% longer than the bonds in Sr metal, so the crystal's bonding may well be three-dimensional after all."]}, "run_times": {"relaxation_and_ground_state": ["The learned potential PET-OMat, first guess at the structure, which DFT may not use (8 atoms): 8 s on 4 vCPUs (Intel Xeon).", "r²SCAN+rVV10 single point, 8 runs (8 atoms): from 9 s (243 k-points, light settings) to 50 s (243 k-points, spin-polarised, light settings) on 4 vCPUs (Intel Xeon), summing to 3.9 min.", "r²SCAN+rVV10 single point, 3 runs (16 atoms, spin-polarised, light settings): from 24 s (150 k-points) to 47 s (162 k-points) on 16 vCPUs (Intel Xeon), summing to 1.9 min.", "r²SCAN+rVV10 relaxation, 2 runs (8 atoms): 13 s (243 k-points, 6 steps) and 28 s (576 k-points, 5 steps) on 16 vCPUs (Intel Xeon).", "r²SCAN+rVV10 single point with band energies (8 atoms, 300 k-points, bands at 108 k-points): 18 s on 16 vCPUs (Intel Xeon).", "Together these used 63 vCPU-minutes."]}}